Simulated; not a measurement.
{"material": "LuCu2", "structure_type": "space group Imma", "space_group": "Imma (74)", "method": "Plane-wave PAW DFT, on a perfect, fully ordered crystal. r²SCAN, PBEsol and RPBE each relaxed it at 0 K within its space group, and searched its primitive cell for a lower electronic or magnetic state. Each keeps its own lattice. The main method is r²SCAN, whose lattice and moments any further method takes, with no such search. Spin–orbit coupling is left out unless it's named. The linearised Boltzmann equation was solved with harmonic phonons and their couplings from density-functional perturbation theory. It leaves out thermal expansion, anharmonicity, defects, and scattering by other electrons or by spins. A mean resistivity is that of the mean conductivity. A mean free path is the Fermi surface's ρλ over the resistivity, unless it's weighted by the current.", "lab_check": "This method missed its lab check. At room temperature the main method differed from the measured phonon-limited resistivities of 10 compounds by a factor of 1.6 on average (7 too low). Studies of one compound can differ by 70%. It differed from 16 less certain values, most of which include defects' resistance, by a factor of 1.9 on average (15 too low).", "conventional_cell_by_method": {"r²SCAN": {"a_A": 4.2166, "b_A": 6.5895, "c_A": 7.1609}, "PBEsol": {"a_A": 4.1819, "b_A": 6.5138, "c_A": 7.1482}, "RPBE": {"a_A": 4.2979, "b_A": 6.7483, "c_A": 7.3675}}, "primitive_cell_in_r²SCAN": {"vectors_A": [[-2.1083, 3.2947, 3.5804], [2.1083, -3.2947, 3.5804], [2.1083, 3.2947, -3.5804]], "fractional_sites": [["Lu", 0.2978, 0.0478, 0.25], ["Lu", 0.7022, 0.9522, 0.75], ["Cu", 0.7178, 0.6645, 0.0533], ["Cu", 0.1113, 0.6645, 0.4467], ["Cu", 0.8887, 0.3355, 0.5533], ["Cu", 0.2822, 0.3355, 0.9467]]}, "by_method": {"r²SCAN": {"resistivity_uohm_cm": {"295 K": {"along a": 12.9, "along b": 21.1, "along c": 26.2, "mean": 18.4}, "373 K": {"along a": 16.5, "along b": 26.9, "along c": 33.6, "mean": 23.5}, "673 K": {"along a": 30.5, "along b": 48.8, "along c": 62.4, "mean": 43.3}}, "at_295_K": {"mean_free_path_nm": {"along a": 6.33, "along b": 6.87, "along c": 5.75}, "current_weighted_mean_free_path_nm": {"along a": 7.31, "along b": 7.89, "along c": 6.42}}, "on_the_0_K_Fermi_surface": {"electron_phonon_coupling": 0.396, "transport_coupling": {"along a": 0.425, "along b": 0.378, "along c": 0.404}, "log_mean_phonon_meV": 9.68, "squared_plasma_energy_eV2": {"along a": 37.9, "along b": 20.4, "along c": 17.7}}}, "PBEsol": {"resistivity_uohm_cm": {"295 K": {"along a": 12.2, "along b": 19.1, "along c": 24.3, "mean": 17.1}, "373 K": {"along a": 15.6, "along b": 24.3, "along c": 31.2, "mean": 21.9}, "673 K": {"along a": 29.0, "along b": 44.2, "along c": 58.6, "mean": 40.5}}, "at_295_K": {"mean_free_path_nm": {"along a": 6.94, "along b": 7.81, "along c": 6.29}, "current_weighted_mean_free_path_nm": {"along a": 8.02, "along b": 9.16, "along c": 7.08}}, "on_the_0_K_Fermi_surface": {"electron_phonon_coupling": 0.344, "transport_coupling": {"along a": 0.372, "along b": 0.319, "along c": 0.351}, "log_mean_phonon_meV": 10.1, "squared_plasma_energy_eV2": {"along a": 35.5, "along b": 19.0, "along c": 16.9}}}, "RPBE": {"resistivity_uohm_cm": {"295 K": {"along a": 11.6, "along b": 19.9, "along c": 22.7, "mean": 16.6}, "373 K": {"along a": 14.8, "along b": 25.4, "along c": 29.2, "mean": 21.3}, "673 K": {"along a": 27.6, "along b": 46.5, "along c": 54.6, "mean": 39.5}}, "at_295_K": {"mean_free_path_nm": {"along a": 7.26, "along b": 8.18, "along c": 6.75}, "current_weighted_mean_free_path_nm": {"along a": 8.23, "along b": 9.42, "along c": 7.49}}, "on_the_0_K_Fermi_surface": {"electron_phonon_coupling": 0.334, "transport_coupling": {"along a": 0.362, "along b": 0.312, "along c": 0.338}, "log_mean_phonon_meV": 9.64, "squared_plasma_energy_eV2": {"along a": 36.6, "along b": 18.1, "along c": 17.5}}}, "r²SCAN with spin–orbit coupling": {"resistivity_uohm_cm": {"295 K": {"along a": 13.3, "along b": 22.4, "along c": 28.3, "mean": 19.3}, "373 K": {"along a": 17.0, "along b": 28.5, "along c": 36.1, "mean": 24.6}, "673 K": {"along a": 31.3, "along b": 51.3, "along c": 66.6, "mean": 45.1}}, "at_295_K": {"mean_free_path_nm": {"along a": 6.25, "along b": 6.6, "along c": 5.61}, "current_weighted_mean_free_path_nm": {"along a": 7.23, "along b": 7.63, "along c": 6.29}}, "on_the_0_K_Fermi_surface": {"electron_phonon_coupling": 0.399, "transport_coupling": {"along a": 0.432, "along b": 0.384, "along c": 0.411}, "log_mean_phonon_meV": 9.69, "squared_plasma_energy_eV2": {"along a": 37.1, "along b": 19.4, "along c": 16.6}}}}, "mean_resistivity_at_295_K": {"range_across_methods_as_percent_of_their_mean": 15.0, "over_copper's_in_the_same_functional": {"r²SCAN": 11.1, "PBEsol": 10.5, "RPBE": 8.9, "r²SCAN with spin–orbit coupling": 11.7}}, "convergence_in_r²SCAN_at_295_K": {"meshes": {"electrons": [16, 16, 16], "phonons": [4, 4, 4], "scattering": [16, 16, 16]}, "compared_with": "only a scattering mesh of half the divisions", "largest_change_of_the_resistivity_along_an_axis_percent": 0.2}, "run_times": ["r²SCAN relaxation of the crystal, with a search for lower electronic states, in the DFT code (6 atoms): 1,392 s on 32 vCPUs (Intel Xeon).", "relaxation of the crystal, with no result as it ran out of memory: 421 s on 32 vCPUs (Intel Xeon).", "PBEsol relaxation of the crystal, with a search for lower electronic states, in the DFT code (6 atoms): 46 s on one H100.", "RPBE relaxation of the crystal, with a search for lower electronic states, in the DFT code (6 atoms): 661 s on 32 vCPUs (Intel Xeon).", "r²SCAN phonons and phonon-limited resistivity, in the DFT code, 2 runs (6 atoms): 5,637 to 6,379 s each on 32 vCPUs (Intel Xeon).", "PBEsol phonons and phonon-limited resistivity, in the DFT code, 2 runs (6 atoms): 1,892 to 3,186 s each on 32 vCPUs (Intel Xeon).", "RPBE phonons and phonon-limited resistivity, in the DFT code, 2 runs (6 atoms): 1,501 to 3,044 s each on 32 vCPUs (AMD EPYC, AMD EPYC 9755).", "r²SCAN with spin–orbit coupling phonons and phonon-limited resistivity, in the DFT code, 2 runs (6 atoms): 31,423 to 40,691 s each on 32 vCPUs (AMD EPYC, Intel Xeon)."]}